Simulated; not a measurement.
{"material": "amorphous HfSiO₄ on monolayer MoS₂", "family": "amorphous insulators on monolayer channels", "design": {"channel": "MoS2", "host": "Hf", "guest": "Si", "share": 0.5, "nitrogen": 0}, "what": "one periodic stack of amorphous HfSiO₄ and monolayer MoS₂, with two interfaces", "formula": "Hf20Mo12H8O84S24Si20", "method": "A stack is periodic, with one perfect trigonal prismatic sheet of 12 formula units between the two faces of a film of the insulator. The film was melted and quenched alone by the learned potential PET-MAD, with every mass set to 25 u, and four hydrogens on each face, which extra anions balance (two H₂O in an oxide). Restraints kept it within 21 Å, the anions apart, and each hydrogen on an anion near its face. That potential, with D3's dispersion, laid the sheet on the film and set the stack's height. Then r²SCAN+rVV10 relaxed its atoms for up to about eight steps at Γ, and r²SCAN at one other k-point lined up the sheet and the film's middle by the potentials at their atoms. The insulator's edges are medians over 6 cells of the glass alone, which PET-MAD quenched and r²SCAN relaxed. They are from PBE0 with 1/ε∞ of exact exchange, in one snapshot of PET-MAD's zero-point and 300 K vibrations. The sheet is cut from the 2H crystal, as r²SCAN+rVV10 relaxes that. Its edges are the free sheet's in HSE06, each moved as spin–orbit coupling moves r²SCAN's. The code is our DFT code, but for the crystal, the spin–orbit shifts and the glass's ε∞, which are VASP's.", "check_against_measurements": {"summary": "This method failed its check, against 20 barriers for holes by photoemission on MoS₂ and WS₂ of one or more layers. A change of insulator was 1.31 eV off (root mean square), where 0.5 was allowed and predicting no change gives 1.28. The values were 1.0 eV off, and the worst, one each of TiO₂ and ZnO, 2.5 eV. Three changes of channel on silica were 0.95 eV off, against 0.57. Six conduction edges by internal photoemission were from 0.4 eV too low to 1.4 eV too high. These figures are from before hydrogen was tethered to the anions in the melt. The channel's gap, which the barrier for electrons subtracts, is unchecked, as are the density, the permittivity and the bonds.", "properties": {}}, "caveats": ["The barriers rest on the dipoles of the film's faces, which the potential and the assumed amount of hydrogen set, and the standard errors leave that out. The potential feels no long-range field, and nothing keeps a film unpolarised. So a stack's barriers are for the film's middle, between faces whose own can differ by 2 eV. An insulator that is grown on a sheet may meet it quite differently, and its screening of the sheet's gap isn't included.", "A stack has a gap if r²SCAN gives it over 0.3 eV at its one k-point. The others are averaged in, and the mean is unsound if they are the majority.", "By our own rule, a cell is partly crystallised if its cations' strongest Bragg peak is over half a perfect crystal's. Glassy ones have 0.15 to 0.4 of it, and some lie between.", "The hybrid's gaps of these glasses can miss those of real films by about 2 eV either way. Silica's is 9.9 eV against a measured 8.9 (Afanas'ev and Stesmans, 2000).", "The quick quench leaves defects in some films, such as molecules of water, or silicon with under four anions."], "against_photoemission": "This very pair wasn't compared. In the check's SiO₂ on monolayer MoS₂, the insulator's conduction edge over the channel's valence edge is 1.41 eV above one group's measured value. In the check's SiO₂ on multilayer MoS₂, the insulator's conduction edge over the channel's valence edge is 0.97 eV above one group's measured value. In the check's Hf₀.₆₄Al₀.₃₆O₁.₈₂ on multilayer MoS₂, the barrier for holes is 0.34 eV below one group's measured value. In the check's HfO₂ on multilayer MoS₂, the barrier for holes is 0.19 eV above the median of 2 series of measurements (whose values span 0.2 eV). This design may miss by another amount.", "this_stack": {"electron_barrier_ev": 1.942, "hole_barrier_ev": 3.53, "r2scan_gap_at_one_k_point_ev": 2.124}, "mean_of_all_stacks": {"electron_barrier_ev": 2.387, "hole_barrier_ev": 3.086, "percent_with_a_gap": 100.0}, "partly_crystallised": false, "strongest_bragg_peak_of_the_cations": 0.209, "closest_pair_across_without_hydrogen": {"atoms": "S–O", "angstrom": 2.98}, "hydrogens_on_no_anion": 0, "oxygens_with_two_or_more_hydrogens": 0, "silicons_with_under_four_anions": 0, "quench_ps": 14.1, "structure_from_learned_potential": {"lattice_angstrom": [[11.0, 0.0, 0.0], [-5.5, 9.526, 0.0], [0.0, 0.0, 26.611]], "sites_fractional": [["Mo", 0.1846, 0.6749, 0.0716], ["S", 0.8516, 0.3429, 0.0141], ["S", 0.8519, 0.3419, 0.1304], ["Mo", 0.35, 0.0078, 0.0715], ["S", 0.0168, 0.6763, 0.0141], ["S", 0.019, 0.6763, 0.1309], ["Mo", 0.1841, 0.1761, 0.0726], ["S", 0.852, 0.8449, 0.0153], ["S", 0.8519, 0.8441, 0.1319], ["Mo", 0.3509, 0.5081, 0.0726], ["S", 0.0175, 0.1754, 0.0143], ["S", 0.0188, 0.1772, 0.1312], ["Mo", 0.5184, 0.8423, 0.0718], ["S", 0.1847, 0.5078, 0.0136], ["S", 0.1845, 0.5094, 0.1307], ["Mo", 0.5168, 0.3423, 0.0725], ["S", 0.183, 0.0092, 0.0138], ["S", 0.1847, 0.0102, 0.1306], ["Mo", 0.6855, 0.6769, 0.0733], ["S", 0.3505, 0.3417, 0.014], ["S", 0.3508, 0.3422, 0.1312], ["Mo", 0.8515, 0.0103, 0.0733], ["S", 0.5196, 0.6749, 0.0145], ["S", 0.5172, 0.6764, 0.131], ["Mo", 0.6842, 0.1749, 0.0722], ["S", 0.3516, 0.8416, 0.013], ["S", 0.3514, 0.8406, 0.1293], ["Mo", 0.8516, 0.5094, 0.0728], ["S", 0.5179, 0.1764, 0.0136], ["S", 0.5162, 0.1743, 0.13], ["Mo", 0.0178, 0.8434, 0.0729], ["S", 0.6856, 0.5103, 0.015], ["S", 0.684, 0.5088, 0.1311], ["Mo", 0.0186, 0.3421, 0.0724], ["S", 0.6858, 0.0094, 0.0139], ["S", 0.6829, 0.0089, 0.1309], ["Hf", 0.6049, 0.601, 0.8789], ["O", 0.9822, 0.399, 0.4231], ["O", 0.4559, 0.8917, 0.6237], ["Si", 0.1585, 0.8151, 0.7089], ["Si", 0.8163, 0.6379, 0.7856], ["O", 0.4412, 0.0718, 0.325], ["Si", 0.3149, 0.1599, 0.8231], ["Hf", 0.8759, 0.8255, 0.6732], ["O", 0.2832, 0.9621, 0.4749], ["O", 0.3068, 0.5041, 0.416], ["Si", 0.0523, 0.5823, 0.6354], ["O", 0.0709, 0.4977, 0.6801], ["Si", 0.0239, 0.1716, 0.6462], ["O", 0.7713, 0.7123, 0.3302], ["O", 0.6208, 0.5697, 0.5301], ["O", 0.9932, 0.0114, 0.6432], ["Si", 0.7007, 0.2087, 0.5268], ["O", 0.6229, 0.3609, 0.6341], ["O", 0.9189, 0.6379, 0.533], ["O", 0.0537, 0.2402, 0.3711], ["O", 0.5695, 0.9314, 0.2835], ["O", 0.8091, 0.5886, 0.2556], ["O", 0.3274, 0.7202, 0.827], ["O", 0.4986, 0.7177, 0.3578], ["O", 0.1688, 0.0874, 0.5253], ["O", 0.9796, 0.2988, 0.7908], ["O", 0.2262, 0.5167, 0.7597], ["O", 0.6904, 0.0479, 0.7768], ["O", 0.3253, 0.5261, 0.5506], ["O", 0.7078, 0.8622, 0.6796], ["O", 0.6187, 0.3274, 0.4171], ["O", 0.329, 0.2912, 0.79], ["O", 0.5811, 0.0709, 0.5013], ["O", 0.4053, 0.33, 0.5813], ["O", 0.7774, 0.7331, 0.9104], ["Hf", 0.5219, 0.6852, 0.5281], ["Si", 0.667, 0.4353, 0.2652], ["O", 0.9283, 0.7863, 0.8142], ["O", 0.1787, 0.0938, 0.4248], ["Si", 0.4343, 0.0064, 0.6542], ["O", 0.5124, 0.4172, 0.2605], ["O", 0.582, 0.7434, 0.8182], ["O", 0.4416, 0.7827, 0.7363], ["O", 0.1012, 0.2616, 0.598], ["Si", 0.0177, 0.9291, 0.7821], ["O", 0.4017, 0.1091, 0.6213], ["O", 0.5345, 0.9279, 0.872], ["Si", 0.4741, 0.766, 0.8571], ["Hf", 0.2331, 0.2828, 0.5395], ["O", 0.1588, 0.0287, 0.8102], ["O", 0.0942, 0.508, 0.5109], ["Si", 0.1583, 0.0015, 0.4741], ["O", 0.7918, 0.6873, 0.6223], ["O", 0.3731, 0.3362, 0.4766], ["O", 0.8913, 0.478, 0.6154], ["O", 0.2426, 0.7976, 0.3222], ["O", 0.4618, 0.6571, 0.8995], ["Hf", 0.6608, 0.9664, 0.623], ["Hf", 0.4202, 0.9057, 0.4644], ["O", 0.5413, 0.4159, 0.9103], ["Hf", 0.1249, 0.6477, 0.3755], ["O", 0.8121, 0.2436, 0.3504], ["Si", 0.8998, 0.712, 0.2986], ["Hf", 0.7301, 0.5563, 0.376], ["Hf", 0.8752, 0.1461, 0.7451], ["O", 0.3706, 0.2871, 0.6798], ["O", 0.3178, 0.7665, 0.4091], ["O", 0.5493, 0.0111, 0.4009], ["Si", 0.9758, 0.3296, 0.3664], ["O", 0.8571, 0.2673, 0.5052], ["O", 0.2786, 0.1648, 0.2691], ["Si", 0.4455, 0.2736, 0.6298], ["O", 0.9231, 0.9909, 0.7601], ["O", 0.6731, 0.3175, 0.2301], ["O", 0.1718, 0.7133, 0.7507], ["O", 0.9422, 0.6385, 0.3462], ["Hf", 0.6169, 0.1982, 0.3637], ["O", 0.6515, 0.8489, 0.5679], ["Si", 0.0098, 0.3628, 0.4795], ["Hf", 0.2997, 0.3703, 0.7295], ["O", 0.1747, 0.6352, 0.5951], ["Hf", 0.7552, 0.2838, 0.6518], ["Hf", 0.7559, 0.5359, 0.5758], ["O", 0.0577, 0.6725, 0.4419], ["O", 0.7112, 0.2586, 0.866], ["O", 0.4736, 0.5524, 0.7215], ["O", 0.6729, 0.3965, 0.3249], ["O", 0.5304, 0.7355, 0.4575], ["O", 0.7947, 0.5941, 0.4486], ["O", 0.3583, 0.7528, 0.5218], ["O", 0.0028, 0.8599, 0.4748], ["Hf", 0.2307, 0.2907, 0.407], ["Hf", 0.5974, 0.7384, 0.7421], ["O", 0.0618, 0.7258, 0.661], ["Si", 0.9497, 0.6938, 0.475], ["O", 0.8952, 0.5537, 0.7718], ["O", 0.7726, 0.698, 0.7352], ["O", 0.5617, 0.5462, 0.4124], ["Hf", 0.4494, 0.8675, 0.3431], ["Hf", 0.0081, 0.4669, 0.7522], ["O", 0.3555, 0.3266, 0.3477], ["O", 0.8298, 0.3091, 0.7205], ["O", 0.1066, 0.2905, 0.4806], ["Hf", 0.5743, 0.4167, 0.4736], ["O", 0.4314, 0.1163, 0.8075], ["O", 0.7111, 0.1634, 0.5862], ["Si", 0.4659, 0.6265, 0.4078], ["O", 0.2734, 0.4075, 0.2648], ["O", 0.6771, 0.5531, 0.8176], ["O", 0.8593, 0.1451, 0.6574], ["O", 0.0742, 0.4739, 0.3358], ["O", 0.3117, 0.1821, 0.8826], ["Hf", 0.251, 0.9779, 0.2851], ["O", 0.3121, 0.937, 0.6963], ["O", 0.0581, 0.8768, 0.7278], ["O", 0.5929, 0.0989, 0.6776], ["O", 0.3244, 0.9496, 0.2232], ["Si", 0.2312, 0.6046, 0.5433], ["Si", 0.3533, 0.3281, 0.2866], ["O", 0.0925, 0.244, 0.7011], ["Hf", 0.589, 0.0906, 0.8281], ["Si", 0.3031, 0.6859, 0.7676], ["O", 0.0352, 0.8504, 0.2798], ["O", 0.6679, 0.3426, 0.5277], ["H", 0.5649, 0.9826, 0.2551], ["H", 0.2084, 0.4171, 0.2865], ["H", 0.7653, 0.3342, 0.2217], ["H", 0.3782, 0.0297, 0.2019], ["H", 0.8065, 0.2955, 0.8768], ["H", 0.3883, 0.2686, 0.8972], ["H", 0.6005, 0.3748, 0.9058], ["H", 0.8702, 0.7775, 0.8963]]}, "structure_after_r2scan": {"lattice_angstrom": [[11.0, 0.0, 0.0], [-5.5, 9.526, 0.0], [0.0, 0.0, 26.611]], "sites_fractional": [["Mo", 0.191, 0.6477, 0.0755], ["S", 0.8578, 0.3155, 0.0175], ["S", 0.858, 0.3145, 0.1344], ["Mo", 0.3567, 0.9809, 0.0753], ["S", 0.0237, 0.6488, 0.0176], ["S", 0.0254, 0.6479, 0.1352], ["Mo", 0.1908, 0.1484, 0.0761], ["S", 0.8601, 0.8167, 0.019], ["S", 0.8578, 0.8156, 0.1356], ["Mo", 0.3578, 0.4816, 0.0757], ["S", 0.024, 0.1481, 0.0175], ["S", 0.0252, 0.1494, 0.1351], ["Mo", 0.5245, 0.8149, 0.0753], ["S", 0.1912, 0.4812, 0.0168], ["S", 0.1918, 0.4821, 0.1345], ["Mo", 0.5235, 0.315, 0.0757], ["S", 0.1894, 0.981, 0.0173], ["S", 0.1918, 0.9827, 0.1348], ["Mo", 0.6915, 0.6491, 0.0764], ["S", 0.3564, 0.314, 0.0172], ["S", 0.3575, 0.3154, 0.1348], ["Mo", 0.8579, 0.9826, 0.0767], ["S", 0.5258, 0.6481, 0.0173], ["S", 0.5238, 0.6487, 0.1346], ["Mo", 0.6903, 0.148, 0.0758], ["S", 0.3573, 0.8145, 0.0165], ["S", 0.3577, 0.8138, 0.1335], ["Mo", 0.8579, 0.4821, 0.0764], ["S", 0.5239, 0.1484, 0.0168], ["S", 0.5221, 0.1471, 0.1338], ["Mo", 0.025, 0.8153, 0.077], ["S", 0.6923, 0.4827, 0.0177], ["S", 0.6898, 0.4817, 0.1345], ["Mo", 0.0251, 0.3153, 0.0759], ["S", 0.6921, 0.9822, 0.0171], ["S", 0.6894, 0.9813, 0.1347], ["Hf", 0.597, 0.6359, 0.8829], ["O", 0.997, 0.418, 0.4217], ["O", 0.4571, 0.9081, 0.6214], ["Si", 0.1534, 0.8189, 0.7032], ["Si", 0.8122, 0.6609, 0.7879], ["O", 0.4125, 0.067, 0.3324], ["Si", 0.3349, 0.1817, 0.8124], ["Hf", 0.8636, 0.8362, 0.6734], ["O", 0.2727, 0.9632, 0.4776], ["O", 0.305, 0.5075, 0.414], ["Si", 0.0424, 0.578, 0.632], ["O", 0.011, 0.4712, 0.6791], ["Si", 0.0262, 0.1833, 0.6443], ["O", 0.7627, 0.6985, 0.3256], ["O", 0.6195, 0.5774, 0.5273], ["O", 0.9853, 0.0196, 0.6415], ["Si", 0.7024, 0.2205, 0.5268], ["O", 0.6296, 0.372, 0.6342], ["O", 0.9143, 0.6522, 0.5318], ["O", 0.0533, 0.2436, 0.3716], ["O", 0.5988, 1.0, 0.3032], ["O", 0.8072, 0.573, 0.2537], ["O", 0.2974, 0.7061, 0.8258], ["O", 0.4927, 0.7232, 0.3567], ["O", 0.1618, 0.0924, 0.5252], ["O", 0.9829, 0.3066, 0.7897], ["O", 0.2092, 0.5237, 0.7506], ["O", 0.6945, 0.0208, 0.7684], ["O", 0.3292, 0.5286, 0.5473], ["O", 0.7032, 0.8798, 0.677], ["O", 0.616, 0.3264, 0.415], ["O", 0.3342, 0.3145, 0.7855], ["O", 0.5769, 0.077, 0.5057], ["O", 0.4133, 0.3409, 0.5783], ["O", 0.7652, 0.7795, 0.9121], ["Hf", 0.5248, 0.6946, 0.5266], ["Si", 0.6634, 0.4213, 0.2628], ["O", 0.9443, 0.8054, 0.8121], ["O", 0.1772, 0.0994, 0.4245], ["Si", 0.4355, 0.0207, 0.6536], ["O", 0.5092, 0.4022, 0.2557], ["O", 0.559, 0.7489, 0.8193], ["O", 0.4264, 0.8018, 0.7391], ["O", 0.105, 0.2721, 0.5961], ["Si", 0.0322, 0.9421, 0.7775], ["O", 0.4, 0.1241, 0.6226], ["O", 0.5079, 0.945, 0.8569], ["Si", 0.4495, 0.778, 0.855], ["Hf", 0.2371, 0.2905, 0.537], ["O", 0.1828, 0.0425, 0.7995], ["O", 0.0931, 0.5163, 0.5121], ["Si", 0.1502, 0.0059, 0.474], ["O", 0.7877, 0.6898, 0.6249], ["O", 0.3721, 0.3392, 0.4739], ["O", 0.8887, 0.4842, 0.6063], ["O", 0.2353, 0.791, 0.3242], ["O", 0.4533, 0.6947, 0.9034], ["Hf", 0.6617, 0.9846, 0.6197], ["Hf", 0.4139, 0.9134, 0.4675], ["O", 0.5222, 0.4476, 0.9127], ["Hf", 0.1199, 0.6433, 0.3774], ["O", 0.813, 0.251, 0.3541], ["Si", 0.8949, 0.6993, 0.2961], ["Hf", 0.7248, 0.5485, 0.3734], ["Hf", 0.8869, 0.156, 0.7427], ["O", 0.383, 0.3195, 0.6769], ["O", 0.3142, 0.7707, 0.4124], ["O", 0.5401, 0.0149, 0.4054], ["Si", 0.9779, 0.3349, 0.3658], ["O", 0.8544, 0.2755, 0.5008], ["O", 0.2703, 0.1566, 0.2661], ["Si", 0.454, 0.2912, 0.6287], ["O", 0.9412, 0.0094, 0.7577], ["O", 0.6758, 0.2994, 0.2326], ["O", 0.1536, 0.7143, 0.747], ["O", 0.9358, 0.6299, 0.346], ["Hf", 0.6099, 0.1896, 0.3604], ["O", 0.6511, 0.86, 0.567], ["Si", 0.0118, 0.3732, 0.4787], ["Hf", 0.3066, 0.3972, 0.726], ["O", 0.1796, 0.6151, 0.6004], ["Hf", 0.7711, 0.3043, 0.6548], ["Hf", 0.7513, 0.5452, 0.5741], ["O", 0.0535, 0.6812, 0.442], ["O", 0.7241, 0.256, 0.8497], ["O", 0.4726, 0.5865, 0.7222], ["O", 0.6622, 0.3859, 0.3232], ["O", 0.5296, 0.7371, 0.4562], ["O", 0.7892, 0.5961, 0.4465], ["O", 0.3558, 0.7566, 0.524], ["O", 0.9924, 0.8677, 0.4722], ["Hf", 0.2342, 0.2954, 0.404], ["Hf", 0.5949, 0.7769, 0.744], ["O", 0.0679, 0.728, 0.6546], ["Si", 0.9424, 0.7018, 0.4732], ["O", 0.8733, 0.5611, 0.7705], ["O", 0.7649, 0.7243, 0.7393], ["O", 0.5587, 0.5476, 0.4091], ["Hf", 0.4388, 0.8712, 0.3476], ["Hf", 0.9825, 0.4672, 0.7553], ["O", 0.3518, 0.3278, 0.3433], ["O", 0.8015, 0.2964, 0.7294], ["O", 0.1074, 0.2998, 0.4806], ["Hf", 0.5741, 0.4204, 0.4708], ["O", 0.4533, 0.1499, 0.7896], ["O", 0.7229, 0.185, 0.5865], ["Si", 0.4648, 0.6296, 0.406], ["O", 0.2759, 0.4046, 0.2585], ["O", 0.6839, 0.588, 0.8255], ["O", 0.8647, 0.1638, 0.6577], ["O", 0.0738, 0.4757, 0.3334], ["O", 0.3419, 0.194, 0.8726], ["Hf", 0.2445, 0.9718, 0.2845], ["O", 0.3089, 0.9433, 0.6942], ["O", 0.0504, 0.8779, 0.7215], ["O", 0.5956, 0.114, 0.6755], ["O", 0.3419, 0.9414, 0.2302], ["Si", 0.2329, 0.6044, 0.5443], ["Si", 0.3497, 0.3209, 0.2819], ["O", 0.0981, 0.2559, 0.6986], ["Hf", 0.5946, 0.0999, 0.8095], ["Si", 0.2845, 0.6886, 0.7654], ["O", 0.0298, 0.8382, 0.2776], ["O", 0.6672, 0.3518, 0.5263], ["H", 0.6222, 0.0252, 0.2684], ["H", 0.216, 0.4235, 0.2796], ["H", 0.7673, 0.3228, 0.2201], ["H", 0.4199, 0.0149, 0.2121], ["H", 0.7788, 0.261, 0.8785], ["H", 0.3922, 0.2866, 0.8883], ["H", 0.5787, 0.4076, 0.9227], ["H", 0.86, 0.8026, 0.9187]]}, "definitions": "The barrier for holes is the channel's valence edge less the insulator's, and that for electrons is the insulator's conduction edge less the channel's. By our own rule, the glass's valence edge passes over one filled level for every 20 anions, which in oxides usually puts it 0.2 to 0.7 eV under the highest, and with nitrogen can put it further. Its conduction edge passes over up to as many empty levels that are spread over fewer than ten atoms.", "run_times": ["r²SCAN and HSE06 on the channel in our DFT code, 2 runs (3 to 12 atoms): 8 to 30 s each on 16 vCPUs (AMD EPYC, Intel Xeon).", "melt, quench and vibrations of the glass with PET-MAD, 6 runs (108 atoms): 848 to 2,033 s each on 4 vCPUs (AMD EPYC, Intel Xeon).", "r²SCAN relaxation of the glass in our DFT code, 6 runs (108 atoms): 125 to 521 s each on 16 vCPUs (AMD EPYC, Intel Xeon).", "levels of the glass in our DFT code, once with HSE06 and twice with dielectric-dependent PBE0, 6 runs (108 atoms): 339 to 556 s each on 16 vCPUs (AMD EPYC).", "melt and quench of the film with PET-MAD, 16 runs (132 atoms): 2,265 to 6,632 s each on 4 vCPUs (AMD EPYC).", "relaxation of the sheet on the film with PET-MAD and D3, 16 runs (168 atoms): 445 to 713 s each on 4 vCPUs (AMD EPYC).", "r²SCAN+rVV10 relaxation of the stack in our DFT code, 16 runs (168 atoms): 83 to 135 s each on 16 vCPUs (AMD EPYC, Intel Xeon)."]}